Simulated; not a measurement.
{"formula": "NiPd8Ga2", "space_group": "C2/m", "property": "relaxed structure and formation energy", "method": {"name": "r²SCAN", "program": "dft", "known_error": "On magnetic metals in our tests, it missed measured formation enthalpies by 0.08 eV per atom and volumes by 2% on average. Its competing phases and elements may have used any of our builds. Put on one zero, their energies agreed within 0.13 meV per atom in nine of ten, but about one magnetic run in fifty ended in another state."}, "notes": ["A learned potential took the relaxation's first steps, and DFT finished it. No distortion of lower symmetry was looked for, except any that an order of spins or orbitals brings, so the crystal may be unstable against one.", "The hull is built from a list of measured and predicted phases of these elements, in the same method. Most of those were relaxed by a learned potential and then loosely by DFT, which in a few left the potential's cell as it was.", "In our tests the cohesive energies of 22 transition metals missed by 0.4 eV per atom on average, and a compound carries its elements' errors in proportion.", "The states at the Fermi level are averaged over about 0.1 eV.", "A label such as Pd1 counts that element's sites, in the structure's order.", "Our list of phases has no other structure of this formula, so none was compared.", "r²SCAN can give a metal moments that are too large, or that the real one lacks, and can choose the wrong order."], "structure": {"cell": {"a": 13.53, "b": 4.039, "c": 6.181, "beta": 109.3}, "sites": [["Ni", "2a", 0, 0, 0], ["Pd", "4i", 0.1029, 0, 0.4629], ["Pd", "4i", 0.1744, 0, 0.9293], ["Pd", "4i", 0.3472, 0, 0.7854], ["Pd", "4i", 0.4603, 0, 0.264], ["Ga", "4i", 0.2842, 0, 0.3409]], "relaxed_in": "r²SCAN", "before_relaxation": {"source": "a calculated one from the Alexandria database", "space_group": "C2/m", "cell": {"a": 13.671, "b": 4.085, "c": 6.244, "beta": 109.47}, "sites": [["Ni", "2a", 0, 0, 0], ["Pd", "4i", 0.1021, 0, 0.4589], ["Pd", "4i", 0.1744, 0, 0.9269], ["Pd", "4i", 0.3474, 0, 0.7868], ["Pd", "4i", 0.4604, 0, 0.2626], ["Ga", "4i", 0.285, 0, 0.3408]]}}, "values": {"formation_energy_eV_per_atom": -0.327, "energy_above_hull_meV_per_atom": 48, "cohesive_energy_eV_per_atom": 4.25, "band_gap_eV": 0.0, "states_at_fermi_level_per_eV_per_atom": 0.55, "unenhanced_sommerfeld_coefficient_mJ_per_K2_per_mol_of_atoms": 1.3, "density_g_per_cm3": 10.93, "volume_Å3_per_atom": 14.49, "magnetic_order": "ferromagnetic", "kind_of_order_is_decided_in_this_method": true, "net_moment_μB_per_formula_unit": 1.25, "dimensions_of_bonding": 3, "is_polar": false, "nearest_neighbours_Å": {"Pd–Ga": 2.49, "Ni–Pd": 2.54}, "neighbours": {"Ni": "12 Pd at 2.54 to 2.88 Å [cuboctahedron]", "Pd1": "3 Ga (2 at 2.58 and 1 at 2.79 Å), 8 Pd at 2.72 to 2.97 Å and 1 Ni at 2.74 Å", "Pd2": "3 Ga (1 at 2.49 and 2 at 2.79 Å), 1 Ni at 2.54 Å and 8 Pd (3 at 2.72, 3 at 2.76 and 2 at 2.80 Å) [cuboctahedron]", "Pd3": "3 Ga (1 at 2.59 and 2 at 2.63 Å), 7 Pd at 2.72 to 2.85 Å and 2 Ni at 2.88 Å", "Pd4": "1 Ga at 2.58 Å, 9 Pd at 2.72 to 2.94 Å and 2 Ni at 2.76 Å [cuboctahedron]", "Ga": "10 Pd at 2.49 to 2.79 Å"}, "shortest_distances_of_other_pairs_Å": {"Ga–Ga": 3.16, "Ni–Ga": 3.72}, "lowest_mixture_of_other_formulas": [{"formula": "Pd5Ga", "space_group": "Pnma", "share_of_atoms": 0.636, "formation_energy_eV_per_atom": -0.351, "structure_is_by_analogy": true}, {"formula": "Pd13Ga5", "space_group": "C2/m", "share_of_atoms": 0.273, "formation_energy_eV_per_atom": -0.558, "structure_is_from": "the Materials Project"}, {"formula": "Ni", "share_of_atoms": 0.091}], "energy_above_that_mixture_meV_per_atom": 48}, "notes_on_the_results": {"notes": ["The formation energy is relative to ferromagnetic fcc Ni, fcc Pd (ferromagnetic in r²SCAN, unlike the real metal; the moments lower that metal by about 10 meV per Pd atom) and α-Ga."]}, "run_times": {"relaxation_and_ground_state": ["The learned potential PET-OMat, first guess at the structure, which DFT may not use (11 atoms): 7 s on 4 vCPUs (Intel Xeon).", "r²SCAN single point, 2 runs (11 atoms): 37 s (336 k-points, light settings) and 39 s (72 k-points, spin-polarised) on 4 vCPUs (Intel Xeon).", "r²SCAN single point, 12 runs (spin-polarised): from 21 s (11 atoms, 336 k-points, light settings) to 4.5 min (44 atoms, 84 k-points, light settings) on 16 vCPUs (Intel Xeon), summing to 18 min.", "r²SCAN relaxation, 3 runs (spin-polarised): from 52 s (11 atoms, 243 k-points, 6 steps) to 1.9 min (22 atoms, 288 k-points, 6 steps) on 16 vCPUs (Intel Xeon), summing to 3.8 min.", "r²SCAN single point with band energies (11 atoms, 576 k-points, bands at 431 k-points, spin-polarised): 91 s on 16 vCPUs (Intel Xeon).", "Together these used 6.4 vCPU-hours."]}}